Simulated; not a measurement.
{"formula": "LiDyW2O8", "space_group": "P2/c", "property": "band gap under pressure", "method": {"name": "r²SCAN, from cells of slightly less and more volume with the shape and atoms relaxed, at 0 K", "program": "our DFT code", "known_error": "In our tests of r²SCAN on nine mostly stiff crystals without moments, the gap's dE/d ln V was on average 1.0 eV from the measured one and its dE/dP 7 meV per GPa, though a soft crystal's error per GPa can be many times that; none of those tests used our PAW files with 4f in the core."}, "notes": ["With 4f held in the core, the band edges are those of the other electrons, and the real crystal may have a 4f level between them.", "The slopes leave out spin–orbit coupling, which can change them.", "The remaining notes are on the crystal's structure and ground state.", "Dy is calculated as trivalent, with its 4f electrons held in the core, so their moment and levels are left out. Its PAW file is pslibrary's, regenerated with an added f projector that was set by agreement with VASP.", "The gap in r²SCAN is usually too narrow, but the 4f levels that are left out, above all Pr's and Tb's, can really lie inside a wide gap, and make the real one narrower still.", "The ground state's values with spin–orbit coupling are our DFT code's without it, plus the changes that VASP finds in r²SCAN, since our DFT code can't add it with our PAW files that hold 4f electrons in the core."], "caution": "Some of these results are doubtful; see the notes after them.", "values": {"gap_slope_with_pressure_meV_per_GPa": 1.2, "gap_slope_with_log_volume_eV": -0.09, "least_direct_gap_slope_with_log_volume_eV": 0.13, "hydrostatic_bulk_modulus_GPa": 80.1}, "structure": {"cell": {"a": 4.983, "b": 5.837, "c": 10.857, "beta": 113.33}, "sites": [["Li", "2e", 0, 0.2567, 0.25], ["Dy", "2f", 0.5, 0.6968, 0.25], ["W", "4g", 0.2659, 0.1817, 0.0185], ["O", "4g", 0.1445, 0.1089, 0.5946], ["O", "4g", 0.2259, 0.3724, 0.1374], ["O", "4g", 0.2893, 0.3711, 0.894], ["O", "4g", 0.3561, 0.0832, 0.3854]], "relaxed_in": "r²SCAN", "starting_structure": "a calculated one from the Materials Project"}, "ground_state": {"method": "r²SCAN", "program": "our DFT code", "energy_above_hull_meV_per_atom": 0, "band_gap_eV": 4.04, "band_gap_with_spin_orbit_eV": 4.0, "magnetic_order_without_4f_moments": "none"}, "notes_on_the_results": {"notes": ["With 2% less and more volume (steps of 0.02 in ln V), and the shape and atoms relaxed, the pressure changes by +1.68 and −1.53 GPa, which is a bulk modulus of 80.1 GPa. Each 1% of volume changes a by 0.08%, b by 0.81% and c by 0.38%, and the angles too.", "The r²SCAN gap changes by +5 meV when squeezed and by +1 meV when stretched, so dE/d ln V is −0.09 eV and dE/dP is 1.2 meV per GPa. The two sides differ, so that slope is rough.", "The least direct gap changes by −3 meV when squeezed and by +3 meV when stretched, so its dE/d ln V is 0.13 eV and its dE/dP is −1.7 meV per GPa.", "A slope of under 1 eV in the volume is within the method's error, so even its sign is unsure."]}, "run_times": {"this_property": ["Our DFT code, r²SCAN relaxation in a fixed cell, 9 runs (24 atoms, 140 k-points): from 22 s (4 steps) to 57 s (7 steps) on 16 vCPUs (AMD EPYC), summing to 5.5 min.", "Our DFT code, r²SCAN single point with band energies, 3 runs (24 atoms, 36 k-points): from 10 s to 12 s (both of those: bands at 61 k-points) on 16 vCPUs (AMD EPYC), summing to 32 s.", "Together these used 96 vCPU-minutes."]}}